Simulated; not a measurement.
{"film": "borosilicate glass with four B to 15 Si", "guest": "Cu", "charge": "0", "method": "Plane-wave PAW DFT in our DFT code, at Γ, in fixed periodic cells with one added atom of the guest. Many starts were proposed by a learned potential, and r²SCAN found every structure here, with a cutoff of 330 eV, coarse grids and a held total spin. Energies are single points at those structures, with a free spin and the program's search for lower electronic states, in r²SCAN, r²SCAN+rVV10 and PBEsol at 570 eV, and in HSE06 and DD-PBE0 at 510 eV. (The cutoffs are smooth, and the program's warnings quote their upper ends, 10% higher.) Another method may prefer another site, spin or path than r²SCAN's. DD-PBE0 is PBE0 with 1/ε∞ of exact exchange, here 0.47. A full shell with a wide gap was tested for a magnetic state only in r²SCAN. There is no spin–orbit coupling, and no thermal or zero-point term. A cell's highest filled and lowest empty Kohn–Sham levels are given where they lie at the guest, shifted for its images, which can put them outside the gap.", "cells": "The film is modelled by 5 periodic cells, with no surface, which were chosen from 12 for a low energy and a wide gap. Each was built from chosen groups, with no dangling bond, by Wooten, Winer and Weaire's bond switching on our own rough springs, at a chosen 2.12 g/cm³, so its chemistry is assumed, and a deposited film has more defects. The learned potential PET-MAD-S 1.6 then relaxed each, with or without a brief anneal, and kept whichever of 40 or more local disturbances lowered it, and r²SCAN+rVV10 relaxed it to zero stress. This record uses 2 of them.", "check_against_measurements": "This film and charge haven't been checked. In the method's main check, which it missed, singly charged ions' barriers in SiO₂ and As₂Se₃ were about a quarter too low. Six looser comparisons were from 56% too low to 31% too high, and four disputed or doubtful measurements were missed by factors of 2 to 9.", "known_errors": "Cells' barriers scatter by a median 21% of their mean. A missed chain leaves a barrier too high, and a missed site too low. Searched twice as hard from another seed, 11 barriers under 2.8 eV moved by a mean of 7% (37% at worst). Higher ones are usually too high: 11 moved by a mean of 12% (39% at worst), mostly downwards. The RPA, at r²SCAN's structures, differed from 113 full shells' barriers by a mean of 4%, and VASP's r²SCAN from 14 barriers by 1%. In cells four times as large, 9 barriers at charge +1 moved by a mean of 1.4%, and 3 other saddles weren't found again. Real films have rarer and deeper traps, and other defects, than a few small cells do.", "film_alone": {"atoms_in_a_cell": {"Si": 30, "B": 8, "O": 72}, "density_g_per_cm3": 2.11, "r²SCAN_permittivity_at_Γ_as_a_median_of_three_cells": {"static": 3.62, "optical": 2.11}, "gap_at_Γ_eV": {"r²SCAN": 6.36, "r²SCAN+rVV10": 6.22, "PBEsol": 5.68, "HSE06": 7.48, "DD-PBE0": 10.54}}, "definitions": "A cell's barrier is the highest top on the lowest chain of hops found that takes the guest from its lowest site to a site at least 10 Å away, and counts from the lowest site. The search, in r²SCAN, pulled the guest from the low sites in many directions, ran elastic bands between some of them, converged the saddles that mattered, and relaxed to both sides of each. The other methods were run only at the first site and r²SCAN's one or two highest tops, so they can miss their own highest. It's that atom's own barrier, with no field and no other defect. The charge is the whole cell's, and the barrier has no correction for its images. The film's strain energy is that of its atoms as they stand, with the guest taken away, over the untouched film. Its lasting change compares the last site with the first, each emptied and relaxed. Two of the film's atoms count as bonded up to 0.33 Å over their covalent radii's sum, unless both are Si, Ge, B or P and they share two or more N, O or C neighbours. A bond is listed as broken or made only if their distance also changes by over 0.5 Å, and a metal's contacts with metals, Si or Ge aren't listed.", "this_charge's_mean_energy_over_the_stablest_at_mid-gap_eV": {"r²SCAN": 1.43, "HSE06": 1.84}, "mean_barrier_eV": {"r²SCAN": 0.45, "r²SCAN+rVV10": 0.44, "PBEsol": 0.38, "HSE06": 0.43, "DD-PBE0": 0.43}, "methods_spread_percent_of_r²SCAN's": 16, "methods_agree_on_the_cells'_order": true, "rates": {"about": "log₁₀ of the rate a second of such a move, from each method's mean barrier, with an assumed prefactor of 10¹³ a second, no field, and the film and the charge unchanged. An error of 0.2 eV is 1.5 powers of ten at 400 °C.", "100 °C": {"r²SCAN": 6.9, "r²SCAN+rVV10": 7.1, "PBEsol": 7.9, "HSE06": 7.2, "DD-PBE0": 7.2, "r²SCAN's_slowest_and_fastest_cells": [4.4, 9.5]}, "400 °C": {"r²SCAN": 9.6, "r²SCAN+rVV10": 9.7, "PBEsol": 10.2, "HSE06": 9.8, "DD-PBE0": 9.8, "r²SCAN's_slowest_and_fastest_cells": [8.2, 11.1]}}, "by_cell": {"cell 1": {"search": "107 pulls and 6 bands met 38 sites and 4 converged saddles, in 4,906 force calls, of which the last 3,642 gained little or nothing.", "barrier_eV": {"r²SCAN": 0.64, "r²SCAN+rVV10": 0.63, "PBEsol": 0.54, "HSE06": 0.59, "DD-PBE0": 0.57}, "r²SCAN": {"lowest_site": {"film's_bonds_changed": "none", "neighbours_Å": "O 2.15, B 2.25, O 2.27", "guest's_Bader_charge_e": 0.25, "cell's_moment_μB": 1.0, "guest's_Hirshfeld_moment_μB": 0.49, "highest_filled_level": {"over_the_film's_valence_edge_eV": 3.77, "share_on_the_guest": 0.55}, "lowest_empty_level": {"over_the_film's_valence_edge_eV": 5.09, "share_on_the_guest": 0.48}, "film's_strain_energy_eV": 0.5, "atoms_within_3.6_Å_of_the_guest_xyz": "O 0.46 1.99 -0.69; B -0.87 2.07 -0.15; O 1.73 -1.30 0.68; O -1.01 2.32 1.20; B 1.76 -2.64 0.25; O 2.33 0.90 2.01; O -1.87 2.47 -1.02; O 0.60 -3.21 -0.11; Si 2.61 -0.69 1.93; B -2.70 -1.86 -0.71; Si 1.01 2.72 -2.04"}, "highest_top": {"distance_from_the_lowest_site_Å": 3.1, "film's_bonds_changed_since_then": "none", "neighbours_Å": "O 2.26, O 2.42", "guest's_Bader_charge_e": 0.19, "cell's_moment_μB": 1.0, "guest's_Hirshfeld_moment_μB": 0.5, "highest_filled_level": {"over_the_film's_valence_edge_eV": 4.8, "share_on_the_guest": 0.54}, "lowest_empty_level": {"over_the_film's_valence_edge_eV": 5.66, "share_on_the_guest": 0.41}, "film's_strain_energy_eV": 0.16, "atoms_within_3.6_Å_of_the_guest_xyz": "O -1.89 0.44 1.16; O 1.19 -0.65 -2.00; O 1.27 -1.26 1.97; B 2.37 -0.17 -1.51; O -1.39 -0.51 -2.42; O 2.42 1.12 -1.07; O 0.19 1.07 2.68; Si 1.58 0.26 2.48; Si -1.42 1.05 2.60; Si -3.16 0.43 0.13; Si 0.02 -1.05 -3.02; O -2.76 1.07 -1.30; O 2.64 1.08 1.59; B -2.17 0.63 -2.45"}, "hops": [{"top_eV": 0.64, "neighbours_at_the_top_Å": "O 2.26, O 2.42", "next_site_eV": 0.09, "neighbours_there_Å": "O 2.17", "guest_moves_Å": 10.4, "film's_largest_move_Å": 0.2, "lesser_sites_passed": 4}], "film's_bonds_changed_at_the_end": "none", "lasting_change_in_the_film_eV": 0.0}}, "cell 2": {"search": "130 pulls and 6 bands met 42 sites and 11 converged saddles, in 5,481 force calls, of which the last 3,870 gained little or nothing.", "barrier_eV": {"r²SCAN": 0.26, "r²SCAN+rVV10": 0.26, "PBEsol": 0.23, "HSE06": 0.27, "DD-PBE0": 0.28}, "r²SCAN": {"lowest_site": {"film's_bonds_changed": "none", "neighbours_Å": "O 2.14", "guest's_Bader_charge_e": 0.11, "cell's_moment_μB": 1.0, "guest's_Hirshfeld_moment_μB": 0.65, "highest_filled_level": {"over_the_film's_valence_edge_eV": 3.72, "share_on_the_guest": 0.69}, "lowest_empty_level": {"over_the_film's_valence_edge_eV": 5.12, "share_on_the_guest": 0.59}, "film's_strain_energy_eV": 0.1, "atoms_within_3.6_Å_of_the_guest_xyz": "O 0.19 1.01 -1.87; B -1.24 -2.62 1.16; O 1.71 2.62 -0.38; Si -0.61 0.24 -3.09; Si 0.94 2.47 -1.80; O -2.02 -0.23 -2.49; O 3.27 0.02 0.54; O -1.05 -3.17 -0.07; O -2.42 -1.97 1.42; O 2.13 -1.99 1.87"}, "highest_top": {"distance_from_the_lowest_site_Å": 7.1, "film's_bonds_changed_since_then": "none", "neighbours_Å": "O 2.25", "guest's_Bader_charge_e": 0.13, "cell's_moment_μB": 1.0, "guest's_Hirshfeld_moment_μB": 0.63, "highest_filled_level": {"over_the_film's_valence_edge_eV": 4.36, "share_on_the_guest": 0.66}, "lowest_empty_level": {"over_the_film's_valence_edge_eV": 5.57, "share_on_the_guest": 0.51}, "film's_strain_energy_eV": 0.06, "atoms_within_3.6_Å_of_the_guest_xyz": "O -0.49 -0.83 -2.03; O -1.41 -1.84 1.34; Si 0.80 -0.18 -2.81; O 2.12 -0.81 -2.15; O -0.16 2.99 -1.00; O 0.84 2.68 1.53; B -1.02 -2.10 -2.20; O 0.82 1.43 -2.82; O 0.83 -1.68 2.69; Si -0.78 -1.56 2.80; O -1.46 -2.79 -1.13; O -1.21 -0.06 3.22; Si -2.03 -2.94 0.36"}, "hops": [{"top_eV": 0.11, "neighbours_at_the_top_Å": "B 2.29, O 2.36", "next_site_eV": 0.01, "neighbours_there_Å": "O 2.07", "guest_moves_Å": 2.3, "film's_largest_move_Å": 0.1, "lesser_sites_passed": 1}, {"top_eV": 0.14, "neighbours_at_the_top_Å": "none (the nearest is O at 3.00)", "next_site_eV": 0.05, "neighbours_there_Å": "O 2.14", "guest_moves_Å": 2.8, "film's_largest_move_Å": 0.2, "lesser_sites_passed": 1}, {"top_eV": 0.25, "neighbours_at_the_top_Å": "O 2.23", "next_site_eV": 0.07, "neighbours_there_Å": "O 2.16", "guest_moves_Å": 4.2, "film's_largest_move_Å": 0.2, "lesser_sites_passed": 1}, {"top_eV": 0.26, "top_is": "a site with next to no barrier beside it", "neighbours_at_the_top_Å": "O 2.25", "next_site_eV": 0.23, "neighbours_there_Å": "O 2.21", "guest_moves_Å": 4.4, "film's_largest_move_Å": 0.2, "lesser_sites_passed": 2}], "film's_bonds_changed_at_the_end": "none", "lasting_change_in_the_film_eV": 0.0}}}, "run_times": ["further relaxations at one charge, in r²SCAN at the searches' cutoff, in our DFT code, 2 runs (111 atoms): 166 to 177 s each on one H200.", "a stretch of the search for hops, in r²SCAN at the searches' cutoff, in our DFT code, 2 runs (111 atoms): 848 to 973 s each on one H200.", "single points in r²SCAN, with the search for lower states, in our DFT code, 5 runs (110 to 111 atoms): 106 to 505 s each on 8 vCPUs (AMD EPYC).", "single points in r²SCAN, then r²SCAN+rVV10, then PBEsol, with the search for lower states, in our DFT code, 5 runs (111 atoms): 180 to 249 s each on 8 vCPUs (AMD EPYC).", "single points in HSE06, then DD-PBE0, with the search for lower states, in our DFT code, 5 runs (111 atoms): 23 to 33 s each on one H200.", "relaxations of the film with the guest taken out, in r²SCAN at the searches' cutoff, in our DFT code, 2 runs (110 atoms): 258 to 315 s each on 4 vCPUs (AMD EPYC)."]}